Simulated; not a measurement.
{"formula": "CrAm2O4", "space_group": "I4/mmm", "property": "plasma frequency and Fermi velocity", "method": {"name": "r²SCAN+U (U = 1 eV on Cr)", "program": "The DFT code and BoltzTraP2 26.3.1", "known_error": "In our tests on 28 metals, its plasma frequencies missed the measured ones by 13% in the median and were mostly too high, most of all in the magnets Fe and FeSn, at 1.7 and 2.6 times the measured."}, "notes": ["BoltzTraP2 interpolated the bands from 522 irreducible k-points. The sums over the Fermi surface are at 300 K, without spin–orbit coupling, averaged over magnetic domains. The plasma frequency is Drude's, unscreened. All electrons are taken to have one mean free path λ, which isn't calculated. Correlations that make electrons heavier are left out.", "In reality an actinide's 5f bands are much changed by spin–orbit coupling and by correlation, which are left out, so these figures are only a rough guide wherever those bands reach the Fermi level.", "These figures depend on the U, and this method can leave a real Mott insulator metallic.", "These are the figures of the magnetic order that is given, and can change much with that order.", "The remaining notes are on the crystal's structure and ground state.", "Nearly all the compounds of Am from which the hull is built are copies of like elements' compounds, so a missing competing phase is likelier than usual.", "A partly filled 5f shell has several states in r²SCAN, and a calculation can end in one that is up to 0.1 eV per atom above the lowest, with another gap and another ranking of the magnetic orders. In our tests against measurement, r²SCAN bound trivalent americium too weakly, by about 0.8 eV for each Am atom, and tetravalent by 0.4. So it can make americium divalent where it really isn't.", "The ground state's moments on americium are the spins alone, without the orbital moments that spin–orbit coupling brings. In trivalent americium, the usual kind, the orbital moment cancels the spin, so americium may really have no moment.", "r²SCAN puts the filled 5f levels of americium too high and the empty ones too low, which can close a gap.", "r²SCAN+U can choose the wrong magnetic order, or give one to a crystal that really has none."], "caution": "Some of these results are doubtful; see the notes after them.", "values": {"plasma_frequency_eV": 0.29, "rms_fermi_velocity_1e5_m_per_s": 0.74, "resistivity_times_mean_free_path_1e-16_ohm_m2": 451, "lowest_plasma_frequency_eV": 0.27, "highest_plasma_frequency_eV": 0.31, "resistivity_times_mean_free_path_along_best_axis_1e-16_ohm_m2": 406, "resistivity_times_mean_free_path_along_worst_axis_1e-16_ohm_m2": 582}, "structure": {"cell": {"a": 3.868, "c": 12.095}, "sites": [["Cr", "2a", 0, 0, 0], ["Am", "4e", 0, 0, 0.3596], ["O", "4c", 0, 0.5, 0], ["O", "4e", 0, 0, 0.1676]], "relaxed_in": "r²SCAN+U (U = 1 eV on Cr)", "starting_structure": "a guess, made by putting other elements into another crystal's structure, with its cell estimated from like compounds, by learned potentials and a fit to DFT's volumes"}, "ground_state": {"method": "r²SCAN+U", "program": "dft", "energy_above_hull_meV_per_atom": 27, "magnetic_order": "antiferromagnetic", "kind_of_order_is_decided_in_this_method": false}, "notes_on_the_results": {"notes": ["The plasma frequency is 0.31 eV in the ab plane and 0.27 along c, with a root mean square of 0.29. On their own k-mesh, these sums have 0.078 states per eV and atom at the Fermi level.", "The resistivity times λ is 406 × 10⁻¹⁶ Ω m² in the ab plane and 582 along c, with a harmonic mean of 451.", "In this method it has few carriers, whose number rests on a slight overlap of the bands, so these figures are only rough.", "The remaining notes are on the crystal's structure and ground state.", "The lowest calculated mixture of competing phases rests on the fitted energy of Cr, with which that metal's compounds are usually off by 0.1 eV for each of its atoms, and seldom by over 0.3. Alloys and other metal-rich compounds of Cr are left out in r²SCAN+U, and one of them might lower the mixture.", "The magnetic order is undecided, since the lowest states are too close to rank with confidence.", "In its magnetic order, a distortion strains the crystal by up to 0.5%, which is averaged out in the structure that is given.", "The crystal comes out as a metal with its U, which suits insulators: a U favours moments, and an order of charges or orbitals that would open a gap can be missed.", "Spin–orbit coupling takes the ground state's density of states at the Fermi level from 0.14 to 1.63 per eV per atom. So large a change may come from a sharp peak, and is then unreliable."]}, "run_times": {"this_property": ["r²SCAN+U single point with band energies, 5 runs (14 atoms, 512 k-points, spin-polarised): from 4.5 min (bands at 80 k-points) to 9.2 min (bands at 320 k-points) on 16 vCPUs (Intel Xeon), summing to 34 min.", "BoltzTraP2, band interpolation and Boltzmann transport, 3 runs (14 atoms, 20 bands): from 8 s (522 irreducible k-points) to 10 s (80 irreducible k-points) on 4 vCPUs (AMD EPYC), summing to 27 s.", "Together these used 9.1 vCPU-hours."]}}